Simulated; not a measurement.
{"formula": "CaHfSi2O7", "space_group": "C2", "property": "dielectric response", "method": {"name": "r²SCAN perturbation theory, at 0 K", "program": "dft", "known_error": "In our tests against measurements, in r²SCAN, electronic permittivities under 5, in transition metals' compounds, were typically 10% off (4 crystals), and static ones under 20 were 4% off (85, mostly measured at room temperature)."}, "notes": ["The indices and the reflectance, at normal incidence, hold well below the gap and above the vibrations, and the polarisability is by Clausius and Mossotti's relation. A single permittivity is a mean over directions, and the single index and the reflectance follow from the mean electronic permittivity. The principal indices are listed lowest first, and the birefringence is their spread.", "Tensors have x along a and y in the plane of a and b, and a Born tensor is that of the atom at its site's listed position, with a row for each direction of the field. An element's sites are numbered in the structure's order.", "The listed frequencies are harmonic, at Γ and transverse, with each degenerate set given once. Stability away from Γ wasn't calculated.", "The static permittivity is for a cell that keeps its shape, so it leaves out any part from a piezoelectric strain.", "The values leave out spin–orbit coupling.", "The remaining notes are on the crystal's structure and ground state.", "The gap in r²SCAN is typically 20 to 30% too narrow, by our tests."], "structure": {"cell": {"a": 6.847, "b": 8.626, "c": 4.679, "beta": 101.55}, "sites": [["Ca", "2a", 0, 0, 0], ["Hf", "2a", 0, 0.6081, 0], ["Si", "4c", 0.2127, 0.2841, 0.4188], ["O", "2b", 0, 0.2288, 0.5], ["O", "4c", 0.1249, 0.7915, 0.2793], ["O", "4c", 0.1874, 0.4464, 0.2377], ["O", "4c", 0.2336, 0.6452, 0.7883]], "relaxed_in": "r²SCAN", "starting_structure": "a calculated one from the Open Quantum Materials Database"}, "values": {"static_permittivity": 11.2, "electronic_permittivity": 3.11, "ionic_permittivity": 8.06, "refractive_index": 1.76, "principal_refractive_indices": [1.735, 1.771, 1.781], "birefringence": 0.046, "reflectance_below_the_gap": 0.076, "electronic_polarisability_Å3_per_formula_unit": 13.3, "static_permittivity_tensor": [[13.9, 0, -3.6], [0, 8.35, 0], [-3.6, 0, 11.2]], "electronic_permittivity_tensor": [[3.15, 0, 0.05], [0, 3.14, 0], [0.05, 0, 3.03]], "born_charges_e": [{"site": "Ca", "mean": 2.44, "tensor": [[2.6, 0, 0.22], [0, 2.59, 0], [0.16, 0, 2.13]]}, {"site": "Hf", "mean": 4.95, "tensor": [[5.17, 0, 0.12], [0, 5.02, 0], [0.24, 0, 4.66]]}, {"site": "Si", "mean": 3.55, "tensor": [[3.56, -0.43, -0.01], [-0.29, 3.41, -0.38], [-0.05, -0.14, 3.69]]}, {"site": "O1", "mean": -1.94, "tensor": [[-3.02, 0, 0.46], [0, -1.34, 0], [0.49, 0, -1.46]]}, {"site": "O2", "mean": -2.09, "tensor": [[-1.67, -0.25, -0.66], [-0.24, -2.06, -0.4], [-0.65, -0.4, -2.53]]}, {"site": "O3", "mean": -2.1, "tensor": [[-1.71, 0.59, -0.3], [0.61, -2.67, 1.0], [-0.36, 0.94, -1.9]]}, {"site": "O4", "mean": -2.09, "tensor": [[-2.55, -0.35, 0.58], [-0.23, -1.81, 0.54], [0.61, 0.59, -1.91]]}], "infrared_active_frequencies_cm-1": [74, 145, 153, 183, 199, 210, 216, 229, 274, 305, 340, 364, 371, 380, 407, 439, 460, 488, 499, 533, 553, 575, 677, 868, 898, 921, 926, 946, 978, 1032], "permittivity_that_each_adds": [2.51, 0.13, 0.02, 0.0, 0.48, 0.17, 0.61, 0.45, 1.2, 0.07, 0.44, 0.09, 0.11, 0.02, 0.15, 0.01, 0.34, 0.01, 0.02, 0.11, 0.02, 0.18, 0.03, 0.17, 0.29, 0.03, 0.32, 0.02, 0.0, 0.07], "other_optical_frequencies_cm-1": [], "highest_polar_longitudinal_frequency_cm-1": 1097}, "ground_state": {"method": "r²SCAN", "program": "dft", "energy_above_hull_meV_per_atom": 1, "magnetic_order": "none"}, "notes_on_the_results": {"notes": ["Of the 8.06 that the ions add to the mean permittivity, 2.51 comes from the vibration at 74 cm⁻¹ (kinetic energy 80% Ca) and 1.20 from that at 274 cm⁻¹ (60% O, 22% Ca and 15% Hf). The polar vibrations' mean frequency, weighted by what each adds and taken over inverse squares, is 123 cm⁻¹.", "The lowest optical vibration's kinetic energy is 80% Ca, and the highest one's 87% O and 13% Si."]}, "run_times": {"this_property": ["r²SCAN DFPT Γ-point phonons, permittivity and Born charges with their ground state (11 atoms, 75 k-points, further k-points of its own for the field's response): 17 s on 16 vCPUs (AMD EPYC)."]}}